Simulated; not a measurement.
{"guest": "W", "face": "Ir(211)", "about": "W in place of Ir, from the face inwards. That bears on whether it gathers at the face of a growing film of Ir, or is buried in it. The face was cut from the crystal with a = 3.86 Å. It has (111) terraces three atoms wide, between (100) steps.", "method": "Plane-wave PAW DFT in VASP 6.6.1, with its usual datasets at 450 eV. rev-vdW-DF2 made the structures, from the proposals of the learned potential PET-MAD. RPBE, BEEF-vdW and r²SCAN+rVV10 are single points on those, with all lengths scaled to each one's own lattice. The face is an ideal one, in a small cell with no other defect, and energies are electronic unless they say otherwise. The slab is Ir56, 10.1 Å thick with its lowest 16 atoms held, in a cell of 0.73 nm² by 23.7 Å. Its k-mesh is 3×3 for structures and 4×4 shifted for energies, which are extrapolated from a Gaussian smearing of 0.2 eV, and have a dipole correction. The slab's runs have no spin, and each state was tested for a magnet from one start in rev-vdW-DF2. Against rev-vdW-DF2's, lengths are +0.7% in RPBE, +0.6% in BEEF-vdW, -0.4% in r²SCAN+rVV10. The guest is counted from solid W, and the atom that it replaces from solid Ir.", "search": "One Ir atom was replaced in each of 4 of its planes. At each site, PET-MAD relaxed 32 starts up to 1.5 Å off the site, and DFT the lowest one or two that stayed within 2.4 Å of it and left the other atoms on theirs. Any structure in which whole planes of the film had slid was set aside, even if lower, since these values are for the unfaulted film. The guest may be lower between the atoms, on top of the face, or where a neighbour has filled the site, none of which is sought here, and nor is any barrier.", "known_errors": ["Our check against measurements, mostly quoted ones, had only lone atoms in pure metals, with no halogen and only two on a lattice site. It added the interstitials' zero-point energies. For the deepest H's energy against the enthalpy of solution in the bulk, in 14 cases (H), rev-vdW-DF2 was off by a mean 0.11 eV (24% of their mean size), and by 21% in the changes between them, which met our mark. The first figure is 42% in RPBE, 52% in BEEF-vdW and 23% in r²SCAN+rVV10. For the face's state against the deepest, beside the enthalpy of segregation, in 15 cases (C, S, Si and H), rev-vdW-DF2 was off by a mean 0.29 eV (23% of their mean size), and by 56% in the changes between them, which missed our mark. The first figure is 25% in RPBE, 25% in BEEF-vdW and 30% in r²SCAN+rVV10. Those on a lattice site were off by 0.70 eV (50%) and 0.75 eV (79%), against measurements that we had marked beforehand as weak.", "In random samples, the differences between a case's states and tops moved by a mean 0.01 eV (1% of their mean size) and at most 0.10 eV, in 174 cases, with two more k-points each way in rev-vdW-DF2. Lone atoms' formation energies then moved by a mean 0.01 eV (1% of their mean size) and at most 0.14 eV, in 171 cases. The Bader charges' grid wasn't tested.", "Our DFT code, a second code with its own datasets, differed on the energies between states and tops by a mean 0.02 eV (1% of their mean size) and at most 0.14 eV, in 122 cases, and in r²SCAN+rVV10 by a mean 0.02 eV (1% of their mean size) and at most 0.15 eV, in 122 cases. It didn't repeat the formation energies.", "On lattice sites, a larger slab moved those differences in rev-vdW-DF2 by a mean 0.11 eV (13% of their mean size) and at most 0.53 eV, in 18 cases, and the formation energies by a mean 0.09 eV (5% of their mean size) and at most 0.59 eV, in 20 cases.", "Between the atoms, a larger slab moved those differences in rev-vdW-DF2 by a mean 0.08 eV (4% of their mean size) and at most 0.37 eV, in 9 cases, and the formation energies by a mean 0.05 eV (4% of their mean size) and at most 0.20 eV, in 9 cases.", "With three times the starts, on the same potential, 1 of 119 states and 1 of 15 tops were new or over 0.05 eV lower."], "sites": [{"site_under_the_outermost_atoms_Å": 0.0, "the_guest_lies": "in the site", "formation_energy_eV": {"rev-vdW-DF2": -0.33, "RPBE": -0.21, "BEEF-vdW": -0.16, "r²SCAN+rVV10": -0.31, "range": "0.17 eV, 67% of their mean size", "signs": "agree"}, "energy_over_that_at_4.6_Å_eV": {"rev-vdW-DF2": 0.75, "RPBE": 0.84, "BEEF-vdW": 0.88, "r²SCAN+rVV10": 0.77, "range": "0.13 eV, 16% of their mean size", "signs": "agree"}, "in_rev-vdW-DF2": {"move_off_the_site_Å": 0.05, "height_over_the_clean_face's_outermost_atoms_Å": -0.01, "nearest_neighbours_Å": {"Ir": [2.59, 2.59, 2.59, 2.66, 2.66, 2.74, 2.74]}, "bader_charge_e": 0.98, "largest_move_of_a_film_atom_Å": 0.07, "it_and_its_neighbours_Å": "W 0.00 0.00 -0.01; Ir -0.81 -1.08 -2.21; Ir 0.90 1.01 -2.21; Ir 1.74 -1.42 -1.30; Ir -0.85 2.42 -0.71; Ir -2.54 0.35 -0.71; Ir 1.68 2.16 0.02; Ir -1.78 -2.08 0.02"}}, {"site_under_the_outermost_atoms_Å": 0.7, "the_guest_lies": "in the site", "formation_energy_eV": {"rev-vdW-DF2": -0.93, "RPBE": -0.85, "BEEF-vdW": -0.81, "r²SCAN+rVV10": -0.94, "range": "0.13 eV, 15% of their mean size", "signs": "agree"}, "energy_over_that_at_4.6_Å_eV": {"rev-vdW-DF2": 0.16, "RPBE": 0.2, "BEEF-vdW": 0.23, "r²SCAN+rVV10": 0.14, "range": "0.09 eV, 49% of their mean size", "signs": "agree"}, "in_rev-vdW-DF2": {"move_off_the_site_Å": 0.05, "height_over_the_clean_face's_outermost_atoms_Å": -0.73, "nearest_neighbours_Å": {"Ir": [2.61, 2.61, 2.63, 2.63, 2.67, 2.72, 2.72, 2.74, 2.74]}, "bader_charge_e": 1.13, "largest_move_of_a_film_atom_Å": 0.04, "it_and_its_neighbours_Å": "W 0.00 0.00 -0.73; Ir 0.76 -2.38 0.03; Ir 2.48 -0.27 0.03; Ir -0.90 -1.01 -2.99; Ir 0.81 1.08 -2.99; Ir 1.71 -1.39 -2.23; Ir -2.61 0.38 -1.36; Ir -0.90 2.48 -1.36; Ir 1.70 2.15 -0.69; Ir -1.76 -2.10 -0.69"}}, {"site_under_the_outermost_atoms_Å": 2.2, "the_guest_lies": "in the site", "formation_energy_eV": {"rev-vdW-DF2": -1.42, "RPBE": -1.39, "BEEF-vdW": -1.37, "r²SCAN+rVV10": -1.44, "range": "0.07 eV, 5% of their mean size", "signs": "agree"}, "energy_over_that_at_4.6_Å_eV": {"rev-vdW-DF2": -0.34, "RPBE": -0.34, "BEEF-vdW": -0.33, "r²SCAN+rVV10": -0.36, "range": "0.03 eV, 9% of their mean size", "signs": "agree"}, "in_rev-vdW-DF2": {"move_off_the_site_Å": 0.08, "height_over_the_clean_face's_outermost_atoms_Å": -2.17, "nearest_neighbours_Å": {"Ir": [2.58, 2.58, 2.69, 2.71, 2.71, 2.72, 2.73, 2.73, 2.74, 2.74, 2.77, 2.77]}, "bader_charge_e": 1.25, "largest_move_of_a_film_atom_Å": 0.04, "it_and_its_neighbours_Å": "W 0.00 0.00 -2.17; Ir 0.79 1.10 0.02; Ir -0.92 -0.99 0.02; Ir -1.74 1.42 -0.68; Ir 1.73 2.08 -2.24; Ir -1.69 -2.11 -2.24; Ir 1.71 -1.39 -3.76; Ir 2.60 -0.36 -1.40; Ir 0.87 -2.47 -1.40; Ir -2.58 0.36 -3.02; Ir -0.87 2.46 -3.02; Ir -0.86 -1.05 -4.58; Ir 0.86 1.05 -4.58"}}, {"site_under_the_outermost_atoms_Å": 4.6, "the_guest_lies": "in the site", "formation_energy_eV": {"rev-vdW-DF2": -1.08, "RPBE": -1.05, "BEEF-vdW": -1.04, "r²SCAN+rVV10": -1.08, "range": "0.04 eV, 4% of their mean size", "signs": "agree"}, "in_rev-vdW-DF2": {"move_off_the_site_Å": 0.02, "height_over_the_clean_face's_outermost_atoms_Å": -4.58, "nearest_neighbours_Å": {"Ir": [2.7, 2.7, 2.71, 2.71, 2.71, 2.71, 2.71, 2.72, 2.72, 2.72, 2.73, 2.73]}, "bader_charge_e": 1.18, "largest_move_of_a_film_atom_Å": 0.04, "it_and_its_neighbours_Å": "W 0.00 0.00 -4.58; Ir 0.88 1.03 -2.25; Ir -0.83 -1.07 -2.25; Ir -0.85 2.45 -5.36; Ir -2.57 0.34 -5.36; Ir -0.84 -1.07 -6.93; Ir 0.88 1.03 -6.93; Ir -1.72 1.40 -3.03; Ir 1.73 -1.41 -6.13; Ir 1.73 2.10 -4.59; Ir -1.71 -2.12 -4.59; Ir 2.58 -0.36 -3.78; Ir 0.87 -2.46 -3.78"}}], "run_times": ["rev-vdW-DF2 single points on a crystal at several volumes in VASP, 2 runs (1 atoms): 359 to 403 s each on 16 vCPUs (AMD EPYC).", "RPBE single points on a crystal at several volumes in VASP, 2 runs (1 atoms): 21 to 35 s each on 16 vCPUs (AMD EPYC).", "BEEF-vdW single points on a crystal at several volumes in VASP, 2 runs (1 atoms): 226 to 228 s each on 16 vCPUs (Intel Xeon).", "r²SCAN+rVV10 single points on a crystal at several volumes in VASP, 2 runs (1 atoms): 80 to 94 s each on 16 vCPUs (AMD EPYC).", "a search with the learned potential PET-MAD, 5 runs (56 atoms): 42 to 74 s each on 16 vCPUs (AMD EPYC, Intel Xeon).", "rev-vdW-DF2 relaxation of a slab in VASP, with the learned potential PET-MAD choosing the steps, 6 runs (56 atoms): 815 to 1,118 s each on 16 vCPUs (AMD EPYC).", "rev-vdW-DF2 single point on a slab in VASP, with Bader's charges by critic2, 5 runs (56 atoms): 588 to 657 s each on 16 vCPUs (AMD EPYC, Intel Xeon).", "RPBE, BEEF-vdW and r²SCAN+rVV10 single points on a slab in VASP, 5 runs (56 atoms): 2,026 to 3,163 s each on 16 vCPUs (AMD EPYC, Intel Xeon).", "rev-vdW-DF2 test for spin in VASP, 5 runs (56 atoms): 1,268 to 8,942 s each on 16 vCPUs (AMD EPYC, Intel Xeon)."]}